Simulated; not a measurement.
{"formula": "Mg2PdAl3", "space_group": "P6_3/mmc", "property": "optical response and colour of a metal", "method": {"name": "r²SCAN", "program": "dft", "known_error": "In our tests on 21 metals, its reflectance near 633 nm missed the measured one by 4 percentage points in the median, but by 19 to 28 in copper, TiN and AuAl₂, and in an earlier test by 38 in VN."}, "notes": ["The spectrum is that of independent particles, without local fields or spin–orbit coupling. The free electrons' damping isn't calculated, but taken as 0.1 eV. The transitions between bands are smeared by 0.1 eV, and their lifetimes, which would smooth peaks and dips, are left out.", "A reflectance is a flat surface's at normal incidence, and the colour is that of its mirror reflection in daylight. They and ε are means over polarisations. The film is free-standing and has that mean ε, and the sunlight is AM1.5G. The sphere is far smaller than the wavelength, and a value for a range is a mean over photon energy.", "The lowest plasmon is taken as the first energy at which ε₁ rises through zero with an ε₂ under 2, or under 5 if that zero is sharp. The strongest peak of energy loss can lie far higher. Over 8 eV ε₁ often grazes zero, so the plasmon can be many eV wide, and another zero could have counted. Its energy hasn't been tested against measurement."], "structure": {"cell": {"a": 5.288, "c": 8.459}, "sites": [["Mg", "4f", "1/3", "2/3", 0.0614], ["Pd", "2a", 0, 0, 0], ["Al", "6h", 0.8326, 0.6652, 0.25]], "relaxed_in": "r²SCAN", "starting_structure": "a calculated one from the Alexandria database"}, "values": {"unscreened_plasma_energy_of_free_electrons_eV": 5.34, "least_unscreened_plasma_energy_over_polarisations_eV": 4.97, "polarisation_of_plasmon_and_onset": "none, as they are those of the mean ε", "lowest_plasmon_eV": 15.31, "interband_onset_eV": null, "reflectance_percent": {"450 nm": 68, "550 nm": 68, "633 nm": 70, "650 nm": 69}, "permittivity_at_633_nm": {"ε1": -13, "ε2": 33}, "interband_ε2": {"0.5 eV": 46, "0.75 eV": 38, "1 eV": 49, "1.25 eV": 48, "1.5 eV": 34, "2 eV": 32, "3 eV": 13, "5 eV": 5.1}, "plasmonic_quality_−ε1/ε2_at_633_nm": 0.4, "colour_CIELAB": {"L*": 86, "a*": 1, "b*": 1, "C*": 1}, "sunlight_absorbed_by_an_opaque_piece_percent": 32, "daylight_through_a_10_nm_film_percent": 15, "width_of_hyperbolic_range_eV": 0.0, "absorption_of_a_small_sphere_in_water_um2_per_um3": {"400 to 700 nm": 11, "700 to 1350 nm": 3.4}, "mean_interband_ε2_from_800_to_2500_nm": 44}, "ground_state": {"method": "r²SCAN", "program": "dft", "energy_above_hull_meV_per_atom": 0, "magnetic_order": "none"}, "notes_on_the_results": {"notes": ["The free electrons' plasma energy is 5.34 eV (5.5 across c and 5.0 along c). The mean ε₁ first rises through zero at 0.87 eV, but with an ε₂ of 47 that is too damped to count as a plasmon. The lowest zero that is sharp, or has little loss, is the plasmon at 15.31 eV.", "Up to 8 eV, the mean ε₂ of the transitions between bands has a local peak of 49 at 1.1 eV. It is already over 1 at 0.3 eV, the lowest energy that is looked at, so no onset is given. A clear window, in which it stays under 1 just above the plasmon, is looked for only where the plasmon lies under 5 eV.", "At 633 nm, depending on the polarisation, it reflects 73% across c and 64% along c, a contrast of 9 points.", "The absorption of a small sphere of it in water has no strong, clear peak between 0.5 and 5 eV, but rises to 90 μm² per μm³ by 5 eV. The sphere's plasmon needs ε₁ near −3.5 and a small ε₂.", "From 0.99 eV to 1.89 eV, ε₁ is negative for one polarisation and positive for another. But to count as hyperbolic it has to be larger in size than ε₂ in both, and no such range is 0.05 eV wide. Within that stretch it comes nearest at 1.52 eV, where ε is −13 + 37i across c and 10 + 31i along c."]}, "run_times": {"this_property": ["r²SCAN single point with independent-particle optics (12 atoms, 320 k-points, 121 bands, k·p interpolation between the k-points): 92 s on 4 vCPUs (AMD EPYC)."]}}